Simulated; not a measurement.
{"formula": "Ba3Cu2RuO9", "space_group": "P-3m1", "property": "lattice thermal conductivity", "of": {"temperature_K": 300}, "method": {"name": "the phonons' Boltzmann equation with three-phonon, four-phonon and isotope scattering but none by electrons or spins, and wave-like tunnelling between branches, on forces from r²SCAN", "program": "The DFT code, phono3py 4.13 and FourPhonon 1.3, with our own scripts for the force constants", "known_error": "In our test on six metals, against the lattice's part in published calculations that have the electrons' scattering, three came within 15% and three were about 2 to 4 times too high, and four carbides and nitrides that we checked for their high values were 4 to 9 times too high."}, "notes": ["The crystal is taken as perfectly ordered, and any mixing of its elements on one kind of site, as in a solid solution, would usually lower the conductivity, and greatly if their masses differ widely.", "The conductivity is a mean over directions, for the perfect lattice as it is at 0 K, whether or not that survives to this temperature.", "The force constants were fitted to the forces in 84 randomly displaced supercells, without the long-range forces of Born charges, which need a gap.", "In r²SCAN the crystal has no gap, or one of under 0.1 eV. Heat that electrons carry, which is most of a good metal's, is left out, and so is their scattering of phonons. In our test, InAs, InSb and black phosphorus, whose calculated gaps are under 0.1 eV, came within 13% of their measured conductivities. Cu, TiC and θ-TaN came within 15% of the lattice's part in published calculations that have that scattering, but W was 4 times as high. Al was about 2 to 3.5 times as high as published even without it. TiN, HfN, TaC and NbC, which were checked for their high values, were 4 to 9 times as high as published lattice parts.", "The strongest bonds set the cubic forces' share, which says little of a loosely held atom.", "The carriers' medians are weighted by the heat that each mode carries, and that of the free path needn't be the product of the other two. These medians follow whichever modes still carry the heat, so more scattering can raise them.", "Branches are counted from the lowest at each wavevector.", "The phonons' mesh has 567 wavevectors, and a listed mode's share of the heat is that of all its equivalent wavevectors together. The modes nearest Γ also stand for the longer waves that the mesh misses, so their shares, and those of the lowest frequencies, depend on the mesh. The four-phonon rates are sampled at random, so the lifetime and share of a mode that is scattered mostly that way can be far off.", "Tunnelling between branches is in the conductivity, and is left out of the shares of the heat and of the medians.", "An element's sites are numbered in the order in which the structure lists them.", "The heat capacity and the diffusivity too are the vibrations' alone.", "The supercells' electrons are smeared by 0.2 eV, which weakens any anomaly that comes from the Fermi surface.", "Wavevectors q are in the reciprocal axes of the conventional cell.", "The remaining notes are on the crystal's structure and ground state.", "Without a U, r²SCAN can turn an insulating oxide or halide with moments into a metal.", "r²SCAN can give a metal moments that are too large, or that the real one lacks, and can choose the wrong order."], "caution": "Some of these results are doubtful; see the notes after them.", "structure": {"cell": {"a": 5.627, "c": 6.963}, "sites": [["Ba", "1a", 0, 0, 0], ["Ba", "2d", "1/3", "2/3", 0.3267], ["Cu", "2d", "1/3", "2/3", 0.847], ["Ru", "1b", 0, 0, 0.5], ["O", "3e", 0.5, 0, 0], ["O", "6i", 0.1617, 0.8383, 0.6576]], "relaxed_in": "r²SCAN", "starting_structure": "a calculated one from the Alexandria database"}, "values": {"conductivity_W_per_m_K": 2.0, "conductivity_by_axis_W_per_m_K": {"a": 2.1, "b": 2.1, "c": 2.0}, "isotopically_pure_conductivity_W_per_m_K": 2.0, "conductivity_in_100_nm_grains_W_per_m_K": 1.8, "conductivity_by_axis_within_one_100_nm_grain_W_per_m_K": {"a": 1.9, "b": 1.9, "c": 1.8}, "frequency_below_which_heat_is_carried_in_100_nm_grains_cm-1": {"50%": 75, "90%": 326}, "percent_of_heat_by_the_lowest_three_branches_in_100_nm_grains": 61, "lattice_thermal_diffusivity_mm2_per_s": 0.73, "isochoric_heat_capacity_MJ_per_m3_K": 2.79, "heat_carriers": {"median_free_path_nm": 6.4, "median_speed_km_per_s": 2.7, "median_lifetime_ps": 2.7, "percent_of_heat_capacity_that_carries_half_the_heat": 1.3}, "frequency_below_which_heat_is_carried_cm-1": {"50%": 66, "90%": 282}, "percent_of_heat_by_frequency_cm-1": {"0 to 50": 37, "50 to 100": 33, "100 to 150": 8, "150 to 200": 7, "200 to 250": 3, "250 to 300": 3, "300 to 350": 2, "350 to 400": 3, "400 to 450": 2, "over 450": 3}, "percent_of_heat_by_branch": {"1": 16, "2": 31, "3": 19, "4": 4, "5": 3, "6": 1, "7 to 45": 26}, "modes_that_carry_the_most_heat": [{"branch": 2, "at": "q = (1/9, 0, 0)", "equivalent_wavevectors": 6, "frequency_cm-1": 25, "speed_km_per_s": 3.4, "lifetime_ps": 18, "percent_of_heat": 5.4}, {"branch": 3, "at": "q = (1/9, 0, 0)", "equivalent_wavevectors": 6, "frequency_cm-1": 44, "speed_km_per_s": 5.6, "lifetime_ps": 5.9, "percent_of_heat": 4.9}, {"branch": 2, "at": "q = (0, 1/9, 1/7)", "equivalent_wavevectors": 6, "frequency_cm-1": 36, "speed_km_per_s": 3.4, "lifetime_ps": 12, "percent_of_heat": 3.2}, {"branch": 2, "at": "q = (1/9, 0, 1/7)", "equivalent_wavevectors": 6, "frequency_cm-1": 33, "speed_km_per_s": 3.5, "lifetime_ps": 11, "percent_of_heat": 3.0}, {"branch": 1, "at": "q = (0, 1/9, 1/7)", "equivalent_wavevectors": 6, "frequency_cm-1": 35, "speed_km_per_s": 3.5, "lifetime_ps": 10, "percent_of_heat": 2.8}, {"branch": 2, "at": "q = (1/9, 1/9, 0)", "equivalent_wavevectors": 6, "frequency_cm-1": 47, "speed_km_per_s": 3.2, "lifetime_ps": 12, "percent_of_heat": 2.5}, {"branch": 2, "at": "q = (1/9, 1/9, 1/7)", "equivalent_wavevectors": 12, "frequency_cm-1": 48, "speed_km_per_s": 3.2, "lifetime_ps": 6.2, "percent_of_heat": 2.4}, {"branch": 3, "at": "q = (1/9, 0, 1/7)", "equivalent_wavevectors": 6, "frequency_cm-1": 57, "speed_km_per_s": 5.2, "lifetime_ps": 3.5, "percent_of_heat": 2.2}], "heat_capacity_weighted_anharmonic_linewidth_percent_of_frequency": 4.8, "cubic_forces_at_classical_thermal_displacements_percent_of_harmonic": 21, "four_phonon_percent_of_heat_carrying_phonons_scattering": 17, "tunnelling_percent_of_conductivity": 23}, "ground_state": {"method": "r²SCAN", "program": "dft", "energy_above_hull_meV_per_atom": 77, "magnetic_order": "ferrimagnetic", "kind_of_order_is_decided_in_this_method": false}, "notes_on_the_results": {"notes": ["The forces are those of the ferrimagnetic state that was calculated, at 0 K. Its spins then have less symmetry than the crystal, so the fit averages the force constants over their domains, and misses the harmonic forces by 3.6%. Heat that the spins carry is left out, and so is their scattering of phonons. That scattering would lower the lattice's part, above all where the spins are disordered.", "The conductivity would be 19% higher without four-phonon scattering, and unchanged in the relaxation-time approximation.", "Our own correction for the longest sound waves, which phono3py's mesh samples poorly, gives 9% of the conductivity.", "The grains' walls are taken to scatter every phonon. The conductivity in grains includes 0.46 W/(m K) of tunnelling, which was calculated again with the walls' scattering added to the modes' widths. The values by axis within one grain include tunnelling.", "Tunnelling isn't calculated again for the mean values without four-phonon scattering and with one isotope of each element, but is held at 0.46 W/(m K).", "By the fitted force constants, the lowest optical mode at Γ is 82 cm⁻¹, moving the atoms mostly perpendicular to c, with 37% of its kinetic energy on O (25% on O2 and 12% on O1), 28% on Ba (19% on Ba1) and 25% on Cu; and the lowest mode of the waves that double the cell, at A, is 53 cm⁻¹, moving the atoms mostly perpendicular to c, with 49% of its kinetic energy on Ba (49% on Ba2), 28% on O (28% on O2) and 22% on Ru. A mode can be low because its atoms are heavy, so these shares needn't show which atom is held most loosely.", "At 300 K its phonons are strongly damped. Heat then also shifts their frequencies, which is left out, and can change the value by a third or more.", "A separate calculation of its harmonic spectrum, by frozen waves, found no imaginary mode at its own wavevectors.", "The remaining notes are on the crystal's structure and ground state.", "The magnetic order is undecided, since the lowest states are too close to rank with confidence.", "In its magnetic order, a distortion shifts atoms by up to 0.02 Å, which is averaged out in the structure that is given.", "The ground state leaves out spin–orbit coupling, which is strong on Ru, and can change or remove the moments, and with them the order and any gap."]}, "run_times": {"this_property": ["Drawing of randomly displaced supercells: 2 s on 4 vCPUs (AMD EPYC).", "r²SCAN single point, 88 runs (spin-polarised): from 44 s (60 atoms, 3×3×3 k-mesh) to 5.8 min (75 atoms, 30 k-points) on 16 vCPUs, summing to 3.2 h.", "phono3py and FourPhonon, phonon Boltzmann transport with three-phonon scattering and randomly sampled four-phonon processes, after a fit of force constants to given forces (15 atoms, 567 three-phonon q-points): 4.7 min on 16 vCPUs (Intel Xeon).", "Together these used 53 vCPU-hours."]}}